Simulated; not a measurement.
{"formula": "FrAmTe2", "space_group": "R-3m", "property": "Bader charges", "method": {"name": "r²SCAN+rVV10, with Bader's analysis of the density", "program": "our DFT code", "known_error": "In our tests on over 100 crystals, our DFT code's and VASP's mean charges of an element differed by 0.01 e in the median, and by about 0.3 e at most, in perchlorates, where our DFT code's match a calculation with all the electrons."}, "notes": ["A Bader charge is not an oxidation state: in a salt it's usually smaller, and in an alloy it also counts how the atoms share the space.", "Our own script averages the atoms' charges, and gives any maximum of the density on a bond between two like atoms of a non-metal or metalloid to those atoms.", "Electrons between the atoms, as in an electride, count as an atom's unless the density has a maximum there.", "The values leave out spin–orbit coupling.", "The remaining notes are on the crystal's structure and ground state.", "Nearly all the compounds of Am and Fr from which the hull is built are copies of like elements' compounds, so a missing competing phase is likelier than usual.", "A partly filled 5f shell has several states in r²SCAN, and a calculation can end in one that is up to 0.1 eV per atom above the lowest, with another gap and another ranking of the magnetic orders. In our tests, r²SCAN's volumes for metals with moments on americium ran from 4 to 15% too large. In our tests against measurement, r²SCAN bound trivalent americium too weakly, by about 0.8 eV for each Am atom, and tetravalent by 0.4. So it can make americium divalent where it really isn't.", "The ground state's moments on americium are the spins alone, without the orbital moments that spin–orbit coupling brings. In trivalent americium, the usual kind, the orbital moment cancels the spin, so americium may really have no moment.", "DFT can miss strong correlation in the 5f bands of americium, so the real states at the Fermi level may be quite different.", "r²SCAN+rVV10 can give a metal moments that are too large, or that the real one lacks, and can choose the wrong order."], "caution": "The crystal's structure or ground state is in some doubt; see the notes after the results.", "values": {"mean_charges_e": {"Fr": 0.76, "Am": 1.51, "Te": -1.13}, "mean_basin_volumes_Å3": {"Fr": 45.5, "Am": 23.6, "Te": 49.1}}, "structure": {"cell": {"a": 4.652, "c": 26.778}, "sites": [["Fr", "3a", 0, 0, 0], ["Am", "3b", 0, 0, 0.5], ["Te", "6c", 0, 0, 0.2289]], "relaxed_in": "r²SCAN+rVV10", "starting_structure": "a guess, made by putting other elements into another crystal's structure, with its cell estimated from like compounds, by learned potentials and a fit to DFT's volumes"}, "ground_state": {"method": "r²SCAN+rVV10", "program": "our DFT code", "energy_above_hull_meV_per_atom": 14, "magnetic_order": "ferromagnetic", "kind_of_order_is_decided_in_this_method": false}, "notes_on_the_results": {"notes": ["The remaining notes are on the crystal's structure and ground state.", "The magnetic order is undecided, since the lowest states are too close to rank with confidence."]}, "run_times": {"this_property": ["Our DFT code, r²SCAN+rVV10 single point with Bader charges (4 atoms, 1,350 k-points, spin-polarised): 31 s on 16 vCPUs (AMD EPYC)."]}}